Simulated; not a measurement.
{"formula": "La4V5Si4O22", "space_group": "P-1", "property": "electronic permittivity and Born charges", "method": {"name": "HSE06 perturbation theory, with the ions held, on the structure from r²SCAN+U (U = 1 eV on V), in its magnetic order", "program": "dft", "known_error": "In our tests of HSE06 on 15 magnetic insulators, beside four in which it gave no value or didn't finish, the electronic permittivity was typically 6% from the measured one, and no crystal's mean error was much over 10%, except in two compounds of Eu, whose values were 20 and 51% too high."}, "notes": ["The indices and the reflectance, at normal incidence, hold well below the gap and above the vibrations, and the polarisability is by Clausius and Mossotti's relation. A single permittivity is a mean over directions, and the single index and the reflectance follow from the mean electronic permittivity. The principal indices are listed lowest first, and the birefringence is their spread.", "Tensors have x along a and y in the plane of a and b, and a Born tensor is that of the atom at its site's listed position, with a row for each direction of the field. An element's sites are numbered in the structure's order.", "The structure's stability wasn't tested in HSE06.", "The remaining notes are on the crystal's structure and ground state.", "In our tests on oxides, the gap in r²SCAN with a U missed measured ones by 0.5 eV on average, and was about as often too wide as too narrow.", "r²SCAN+U can choose the wrong magnetic order, or give one to a crystal that really has none.", "With a U, an order of the d orbitals can distort a crystal far more than it really does."], "caution": "Some of these results are doubtful; see the notes after them.", "values": {"electronic_permittivity": 4.65, "refractive_index": 2.16, "principal_refractive_indices": [1.96, 2.202, 2.295], "birefringence": 0.335, "reflectance_below_the_gap": 0.134, "electronic_polarisability_Å3_per_formula_unit": 54.6, "electronic_permittivity_tensor": [[5.24, 0.11, 0.02], [0.11, 4.88, 0], [0.02, 0, 3.84]], "born_charges_e": [{"site": "La1", "mean": 4.27, "tensor": [[3.95, 0.02, 0.07], [-0.01, 4.44, -0.18], [0.04, -0.46, 4.43]]}, {"site": "La2", "mean": 4.09, "tensor": [[3.77, 0, -0.01], [0.03, 4.09, 0.33], [-0.01, 0.56, 4.39]]}, {"site": "V1", "mean": 2.34, "tensor": [[0.13, 0.23, 0.12], [-0.01, 4.83, -0.31], [0.03, -0.17, 2.04]]}, {"site": "V2", "mean": 3.75, "tensor": [[3.57, 0.28, 0.14], [0.28, 3.01, -0.44], [0.15, -0.26, 4.67]]}, {"site": "V3", "mean": 2.98, "tensor": [[2.61, 0.54, 0.36], [0.38, 3.15, -0.06], [0.3, 0.03, 3.18]]}, {"site": "V4", "mean": 6.52, "tensor": [[9.64, 0.11, 0.11], [-0.01, 6.3, 0.98], [0.01, 0.39, 3.61]]}, {"site": "V5", "mean": 3.67, "tensor": [[5.07, -0.09, -0.07], [-0.07, 3.48, 0.09], [-0.34, -0.06, 2.47]]}, {"site": "Si1", "mean": 3.53, "tensor": [[3.55, -0.01, 0.03], [0.01, 3.56, 0.1], [0, -0.27, 3.49]]}, {"site": "Si2", "mean": 3.52, "tensor": [[3.4, 0.01, -0.01], [0, 3.15, 0.06], [0.02, -0.03, 4.01]]}, {"site": "O1", "mean": -2.15, "tensor": [[-2.09, -0.07, 0.23], [-0.05, -1.94, 0.06], [0.31, 0.06, -2.43]]}, {"site": "O2", "mean": -2.18, "tensor": [[-1.72, -0.02, 0.04], [0.02, -2.17, 0.96], [0.01, 0.99, -2.65]]}, {"site": "O3", "mean": -2.46, "tensor": [[-2.37, -0.5, -0.12], [-0.11, -3.72, 0.02], [-0.01, -0.11, -1.28]]}, {"site": "O4", "mean": -2.21, "tensor": [[-2.62, -0.54, -0.07], [-0.57, -1.9, -0.09], [-0.11, -0.12, -2.1]]}, {"site": "O5", "mean": -2.54, "tensor": [[-3.34, 0.56, 0.31], [0.6, -1.78, 0.05], [-0.28, -0.01, -2.49]]}, {"site": "O6", "mean": -2.12, "tensor": [[-1.55, -0.02, 0.05], [-0.02, -2.61, -1.12], [0.07, -0.97, -2.19]]}, {"site": "O7", "mean": -2.57, "tensor": [[-3.38, -0.59, -0.4], [-0.61, -1.84, -0.03], [0.24, -0.04, -2.49]]}, {"site": "O8", "mean": -2.17, "tensor": [[-1.34, -0.01, 0.01], [-0.01, -2.1, 0.22], [-0.01, 0.33, -3.07]]}, {"site": "O9", "mean": -2.15, "tensor": [[-2.52, 0.38, -0.13], [0.36, -1.83, -0.08], [-0.1, -0.1, -2.09]]}, {"site": "O10", "mean": -2.46, "tensor": [[-2.05, 0.19, -0.1], [0.02, -3.95, -0.49], [0.05, 0.11, -1.38]]}, {"site": "O11", "mean": -2.04, "tensor": [[-2.21, 0.08, -0.23], [0.05, -1.8, 0.05], [-0.29, 0.08, -2.13]]}]}, "structure": {"cell": {"a": 5.643, "b": 7.293, "c": 11.143, "alpha": 80.27, "beta": 89.89, "gamma": 67.6}, "sites": [["La", "2i", 0.1386, 0.714, 0.2578], ["La", "2i", 0.4241, 0.1439, 0.2521], ["V", "1a", 0, 0, 0], ["V", "1b", 0, 0, 0.5], ["V", "1c", 0, 0.5, 0], ["V", "1d", 0.5, 0, 0], ["V", "1e", 0.5, 0.5, 0], ["Si", "2i", 0.2024, 0.5918, 0.7306], ["Si", "2i", 0.3621, 0.2771, 0.5431], ["O", "2i", 0.0127, 0.4487, 0.1837], ["O", "2i", 0.0777, 0.8202, 0.6593], ["O", "2i", 0.1503, 0.6991, 0.0139], ["O", "2i", 0.1991, 0.1334, 0.5808], ["O", "2i", 0.2363, 0.0431, 0.8705], ["O", "2i", 0.2629, 0.4317, 0.6392], ["O", "2i", 0.2752, 0.9577, 0.1279], ["O", "2i", 0.3169, 0.3805, 0.4032], ["O", "2i", 0.3358, 0.8541, 0.4117], ["O", "2i", 0.361, 0.2879, 0.0197], ["O", "2i", 0.4627, 0.5489, 0.8105]], "relaxed_in": "r²SCAN+U (U = 1 eV on V)", "starting_structure": "a calculated one from the Materials Project"}, "ground_state": {"method": "r²SCAN+U", "program": "dft", "energy_above_hull_meV_per_atom": 0, "magnetic_order": "ferromagnetic", "kind_of_order_is_decided_in_this_method": false}, "notes_on_the_results": {"notes": ["For one entry of the Born tensor of the site V4, r²SCAN+U gives 12.46 e and HSE06 gives 9.64 e. So large a difference is rare in our runs, and either calculation's Born charges may be far off, as may any figure that rests on them.", "Where the gap without exact exchange is narrow or closed, as it is here, HSE06's electronic permittivity can be far off.", "The remaining notes are on the crystal's structure and ground state.", "The crystal's relaxation began in space group C2/m with 35 atoms in the primitive cell, and didn't keep that symmetry.", "The magnetic order is undecided, since the lowest states are too close to rank with confidence."]}, "run_times": {"this_property": ["HSE06 single point (35 atoms, 24 k-points, spin-polarised): 36 min on 16 vCPUs (AMD EPYC).", "HSE06 DFPT permittivity and Born charges with their ground state (35 atoms, 24 k-points, further k-points of its own for the field's response, spin-polarised): 28 min on 32 vCPUs (Intel Xeon).", "Together these used 25 vCPU-hours."]}}